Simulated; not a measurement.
{"formula": "SmBiW2O9", "space_group": "Pnma", "property": "the f ion's valence, multiplet and levels, and the gap that they leave", "method": {"name": "the Hubbard-I limit, starting from the crystal as relaxed in r²SCAN", "program": "Elk 10.2.4; Quantum ESPRESSO 7.5 for the free ion's tabulated level and orbital", "run_in": "PBEsol", "as_run": ["Hubbard-I limit, from all-electron PBEsol without spin in Elk, with Sm's 4f electrons held in its core. The model omits their mixing with the bands, and their crystal field. The count is changed on every Sm at once, so a dilute one's levels may differ."], "by_quantity": ["effective moment of the f ion: the free ion's multiplets, at 300 K", "position of the lowest empty 4f level, valence of the f ion: Hubbard-I limit"], "in_general": "All-electron PBEsol holds the f electrons in the core. Half an electron more or fewer gives the energy to gain or lose one. The free ion's multiplets are added, scaled to the lanthanides' measured spectra (from memory) and ionisation energies (NIST). Mixing, crystal field and relaxation are left out. The loss energy is within 0.4 eV of EuO's and Ce₂O₃'s measured gaps, the gain energy 1 eV under Eu₂O₃'s (arXiv:1203.6771, cond-mat/0503667). Elk gives the crystal's levels, Quantum ESPRESSO the free ion's level and orbital, and TRIQS its multiplets. Our own scripts integrate the orbital's repulsion, add these up and choose the valence.", "caveats": ["PBEsol puts the filled bands too high.", "The f level, and any gap that it sets, moves by about 0.3 eV with the size of the sphere in which the f electrons are held.", "Our PAW files hold the 4f electrons of Sm in the core, as those of a trivalent ion, so its 4f moments and levels are left out unless a method treats that shell by name."]}, "notes": ["Hubbard-I limit, from all-electron PBEsol without spin in Elk, with Sm's 4f electrons held in its core. The model omits their mixing with the bands, and their crystal field. The count is changed on every Sm at once, so a dilute one's levels may differ."], "structure": {"cell": {"a": 32.444, "b": 5.67, "c": 4.005}, "sites": [["Sm", "4c", 0.167, 0.25, 0.2313], ["Bi", "4c", 0.0273, 0.25, 0.8032], ["W", "4c", 0.2938, 0.25, 0.2962], ["W", "4c", 0.422, 0.25, 0.7955], ["O", "4c", 0.24, 0.25, 0.2226], ["O", "4c", 0.2978, 0.25, 0.7402], ["O", "4c", 0.4277, 0.25, 0.2397], ["O", "8d", 0.0284, 0.5228, 0.2332], ["O", "8d", 0.1114, 0.5041, 0.2325], ["O", "8d", 0.1789, 0.0237, 0.7271]], "relaxed_in": "r²SCAN", "starting_structure": "a measured one from the Crystallography Open Database"}, "values": {"f_ion's_valence_in_the_Hubbard-I_limit": 3, "energy_to_lift_an_f_electron_into_the_empty_bands_in_the_Hubbard-I_limit_in_eV": 7.0, "energy_to_bring_an_electron_from_the_filled_bands_into_the_f_shell_in_the_Hubbard-I_limit_in_eV": 4.6, "gap_in_the_Hubbard-I_limit_where_it_is_zero_or_a_4f_level_sets_it_in_eV": null, "PBEsol_gap_of_the_bands_other_than_f_at_the_valence_in_the_Hubbard-I_limit_in_eV": 3.0, "free_f_ion's_effective_moment_at_300_K_in_μB": 1.6}, "notes_on_the_results": {"notes": ["Sm is trivalent here, with five 4f electrons. For each Sm, it would cost 7.0 eV to lift one into the empty bands and 4.6 eV to bring one in from the filled bands.", "With trivalent Sm, the other bands have a gap of 3.0 eV, which PBEsol usually makes 1 to 2 eV too small. PBEsol puts the filled bands too high. With Eu³⁺ filling the cells of 15 hosts, the cost of gaining an electron came out 0.2 to 2 eV under the peak of its charge-transfer absorption in them (Dorenbos, J. Mater. Chem. C 11, 8129, 2023), and least so beside Ti, V or S. The 4f levels lie outside that gap, though they may lie just inside the true one.", "Before rounding, the two costs add up to 11.6 eV. Of that, 3.0 eV is the bands' gap, and −0.3 eV comes from Hund's rules and spin–orbit coupling. The other 8.9 eV is mostly the screened repulsion U between evenly spread 4f electrons, and partly the Fermi level's shift as the other bands fill or empty.", "The free ion's ground multiplet is ⁶H5/2, with g = 0.30 and a saturated moment of 0.7 μB, and the next lies 135 meV higher. Its effective moment at 300 K is 1.6 μB, against 0.9 from that multiplet alone.", "Leaving the ion in an excited multiplet gives further strong peaks, which cost up to 2.7 eV more in photoemission, and up to 3.5 eV more in inverse photoemission."]}, "run_times": {"this_calculation": ["Elk, PBEsol all-electron ground state with f electrons in the core (52 atoms): 9.5 h on 8 vCPUs (Intel Xeon).", "Elk, PBEsol all-electron ground state with f electrons in the core, 2 runs (52 atoms): 5.2 to 7.4 h each on 16 vCPUs (Intel Xeon).", "Together these used 277 vCPU-hours."]}}